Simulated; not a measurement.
{"formula": "Ga6Cr4Se15", "space_group": "Cm", "property": "electric field gradients and quadrupole couplings", "method": {"name": "r²SCAN", "program": "dft", "known_error": "In our tests on 74 crystals, none a known magnet or with a U, 83 quadrupole couplings lay typically 10% from the measured ones, but small ones can be far off, and in four salts with nearly degenerate d orbitals Fe's Mössbauer splittings were mostly 1.6 to 3 times too large."}, "notes": ["The gradients are for atoms at rest. Vzz is the tensor's principal value of largest size. A coupling is the size of eQVzz/h, for the isotope's tabulated quadrupole moment Q (Stone, IAEA, INDC(NDS)-0833, 2021). A site's number counts its element's sites in the structure's order.", "The gradients are those of the magnetic state, whose order, uneven filling of the orbitals or slight distortion can give a site a gradient or an asymmetry that the structure's symmetry forbids. Where it makes a site's atoms differ, the largest is given. An NQR line leaves out the hyperfine field of that order, which would split it.", "The remaining notes are on the crystal's structure and ground state.", "r²SCAN can choose the wrong magnetic order, or give one to a crystal that really has none."], "caution": "The crystal's structure or ground state is in some doubt; see the notes after the results.", "structure": {"cell": {"a": 6.657, "b": 11.403, "c": 15.801, "beta": 100.17}, "sites": [["Ga", "4b", 0, 0.1583, 0], ["Ga", "4b", 0.0209, 0.3326, 0.4785], ["Ga", "4b", 0.2587, 0.169, 0.7964], ["Cr", "2a", 0.2769, 0, 0.2399], ["Cr", "2a", 0.3853, 0, 0.6363], ["Cr", "4b", 0.2784, 0.3428, 0.2388], ["Se", "2a", 0.0916, 0, 0.7243], ["Se", "2a", 0.5706, 0, 0.1545], ["Se", "2a", 0.6869, 0, 0.5528], ["Se", "2a", 0.8092, 0, 0.9378], ["Se", "2a", 0.98, 0, 0.3233], ["Se", "4b", 0.0764, 0.1679, 0.1558], ["Se", "4b", 0.0752, 0.3472, 0.7488], ["Se", "4b", 0.1977, 0.1496, 0.5211], ["Se", "4b", 0.3306, 0.1572, 0.9533], ["Se", "4b", 0.4815, 0.1679, 0.323]], "relaxed_in": "r²SCAN", "starting_structure": "a calculated one from the Alexandria database"}, "values": {"sites": {"Ga1": {"Vzz_1e21_V_per_m2": -5.52, "asymmetry": 0.14, "Vzz_axis": "towards a neighbouring Se", "isotope": "69Ga", "quadrupole_coupling_size_MHz": 22.8, "highest_NQR_line_MHz": 11.4}, "Ga2": {"Vzz_1e21_V_per_m2": 2.68, "asymmetry": 0.34, "Vzz_axis": "at 88° to its shortest bond (to Se)", "isotope": "69Ga", "quadrupole_coupling_size_MHz": 11.1, "highest_NQR_line_MHz": 5.64}, "Ga3": {"Vzz_1e21_V_per_m2": 2.32, "asymmetry": 0.65, "Vzz_axis": "at 90° to its shortest bond (to Se)", "isotope": "69Ga", "quadrupole_coupling_size_MHz": 9.6, "highest_NQR_line_MHz": 5.13}, "Cr1": {"Vzz_1e21_V_per_m2": -3.87, "asymmetry": 0.3, "isotope": "53Cr", "quadrupole_coupling_size_MHz": 14.0, "highest_NQR_line_MHz": 7.13}, "Cr2": {"Vzz_1e21_V_per_m2": -3.57, "asymmetry": 0.35, "isotope": "53Cr", "quadrupole_coupling_size_MHz": 12.9, "highest_NQR_line_MHz": 6.6}, "Cr3": {"Vzz_1e21_V_per_m2": 2.28, "asymmetry": 0.66, "isotope": "53Cr", "quadrupole_coupling_size_MHz": 8.28, "highest_NQR_line_MHz": 4.43}, "Se1": {"Vzz_1e21_V_per_m2": 13.6, "asymmetry": 0.77}, "Se2": {"Vzz_1e21_V_per_m2": -5.22, "asymmetry": 0.09}, "Se3": {"Vzz_1e21_V_per_m2": 13.2, "asymmetry": 0.67}, "Se4": {"Vzz_1e21_V_per_m2": -31.8, "asymmetry": 0.4}, "Se5": {"Vzz_1e21_V_per_m2": -4.83, "asymmetry": 0.16}, "Se6": {"Vzz_1e21_V_per_m2": 14.3, "asymmetry": 0.11}, "Se7": {"Vzz_1e21_V_per_m2": -28.0, "asymmetry": 0.37}, "Se8": {"Vzz_1e21_V_per_m2": -25.8, "asymmetry": 0.39}, "Se9": {"Vzz_1e21_V_per_m2": -18.4, "asymmetry": 0.28}, "Se10": {"Vzz_1e21_V_per_m2": 16.4, "asymmetry": 0.08}}}, "ground_state": {"method": "r²SCAN", "program": "dft", "energy_above_hull_meV_per_atom": 66, "magnetic_order": "ferromagnetic", "kind_of_order_is_decided_in_this_method": false}, "notes_on_the_results": {"notes": ["By Löwdin's projections, Ga1's p orbital along the axis of Vzz holds 0.60 electrons, and the two across it 0.56 each on average; Ga2's p orbital along the axis of Vzz holds 0.56 electrons, and the two across it 0.58 each on average; Ga3's p orbital along the axis of Vzz holds 0.57 electrons, and the two across it 0.58 each on average. These counts move charge from anions to cations, so they compare only between sites with like neighbours, and to about 0.03 electron. In our tests an imbalance of under 0.2 electron followed the gradient poorly.", "The remaining notes are on the crystal's structure and ground state.", "The magnetic order is undecided, since the lowest states are too close to rank with confidence.", "Calculated moments can open a gap as narrow as this crystal's in one that is really a metal, as r²SCAN's do in TaSe₂, though a real gap may also be wider."]}, "run_times": {"this_property": ["r²SCAN single point with electric field gradients (25 atoms, 72 k-points, spin-polarised): 1.8 min on 16 vCPUs (AMD EPYC).", "r²SCAN single point (25 atoms, 72 k-points, spin-polarised): 2.2 min on 16 vCPUs (AMD EPYC).", "Together these used 65 vCPU-minutes."]}}